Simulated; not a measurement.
{"formula": "ErZn2", "space_group": "Imma", "property": "electric field gradients and quadrupole couplings", "method": {"name": "r²SCAN", "program": "our DFT code", "known_error": "In our tests on 74 crystals, 83 quadrupole couplings of various elements lay typically 10% from the measured ones, and within 25% four times in five, though small ones can be far off."}, "notes": ["The gradients are for atoms at rest. Vzz is the tensor's principal value of largest size. A coupling is the size of eQVzz/h, for the isotope's tabulated quadrupole moment Q (Stone, IAEA, INDC(NDS)-0833, 2021).", "In our tests on five metals of lanthanides with 4f in the core, each relaxed in both codes, our DFT code's and VASP's gradients at atoms other than the lanthanide and Pt differed by up to a quarter, and small ones and their asymmetries by more.", "Any hyperfine field from the 4f moments of Er is left out.", "The remaining notes are on the crystal's structure and ground state.", "Er is calculated as trivalent, with its 4f electrons held in the core, so their moment and levels are left out. Its PAW file is pslibrary's, regenerated with an added f projector that was set by agreement with VASP."], "caution": "The crystal's structure or ground state is in some doubt; see the notes after the results.", "values": {"sites": {"Er": {"Vzz_1e21_V_per_m2": null}, "Zn": {"Vzz_1e21_V_per_m2": 5.2, "asymmetry": 0.02, "Vzz_axis": "along b", "isotope": "67Zn", "quadrupole_coupling_size_MHz": 15.3, "highest_NQR_line_MHz": 4.6}}}, "structure": {"cell": {"a": 4.389, "b": 6.957, "c": 7.489}, "sites": [["Er", "4e", 0, 0.25, 0.0277], ["Zn", "8h", 0, 0.0415, 0.666]], "relaxed_in": "r²SCAN", "starting_structure": "a calculated one from the Materials Project"}, "ground_state": {"method": "r²SCAN", "program": "our DFT code", "energy_above_hull_meV_per_atom": 0, "magnetic_order_without_4f_moments": "none"}, "notes_on_the_results": {"notes": ["In 10²¹ V/m², Vzz comes out as −7.99 (asymmetry 0.64) at Er. That isn't given as a value, since the 4f electrons are frozen as a round shell, which leaves out their own gradient.", "Among the atoms of Zn, Vzz lies along 2 different directions.", "The remaining notes are on the crystal's structure and ground state.", "Learned potentials relaxed some other structures of this formula and put them higher, and DFT didn't calculate them, so one may still be lower."]}, "run_times": {"this_property": ["Our DFT code, r²SCAN single point with electric field gradients, 2 runs (6 atoms): 9 s (2,048 k-points) and 14 s (3,600 k-points) on 16 vCPUs (AMD EPYC)."]}}